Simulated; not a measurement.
{"formula": "Cd(CH4N2S)2(SCN)2·2H2O", "space_group": "P-1", "property": "phonon spectrum", "method": {"name": "harmonic phonons by finite displacements in r²SCAN+rVV10", "program": "The DFT code for the forces and phonopy 4.13 for the interpolation, with our own scripts for the force constants and sums", "known_error": "In our tests of r²SCAN on insulators without moments, the highest optical frequency at Γ, without any longitudinal shift, was typically 1.3% from the measured one (91 crystals) and the entropy at 298 K 1.2% (62), with nine in ten within about 6 and 4%, but one soft polar mode was 30% too low."}, "notes": ["The force constants are from frozen waves at 8 distinct wavevectors, on a superlattice that is at least 11 Å across.", "The LO–TO splitting is from Born charges and ε∞ found by perturbation theory with r²SCAN.", "The optical frequencies at Γ are without the shift of the longitudinal modes.", "The sums over the modes are given whether or not the crystal survives to each temperature, and leave out anharmonicity and thermal expansion.", "An instability between the calculated wavevectors could be missed, as could a weak one to a uniform strain.", "The Debye temperature is that of a Debye spectrum with the same mean frequency, and can lie far from the usual one, which rests on the sound waves.", "Wavevectors q are in the reciprocal axes of the conventional cell.", "The remaining notes are on the crystal's structure and ground state.", "The gap in r²SCAN+rVV10 is typically 20 to 30% too narrow, by our tests."], "caution": "Some of these results are doubtful; see the notes after them.", "values": {"has_imaginary_modes": null, "highest_frequency_cm-1": 3583, "optical_frequencies_at_gamma_cm-1": [47, 58, 72, 75, 80, 88, 100, 102, 105, 113, 114, 125, 127, 134, 144, 145, 152, 158, 160, 177, 178, 188, 189, 194, 196, 200, 212, 216, 424, 426, 442, 445, 463, 471, 476, 480, 480, 482, 534, 534, 567, 570, 580, 609, 613, 628, 643, 650, 690, 707, 730, 731, 804, 805, 835, 837, 1089, 1090, 1135, 1137, 1428, 1431, 1531, 1535, 1610, 1613, 1634, 1636, 1637, 1643, 2110, 2119, 3375, 3380, 3426, 3432, 3454, 3463, 3533, 3537, 3551, 3551, 3561, 3564], "highest_longitudinal_frequency_at_gamma_cm-1": 3571, "frequencies_at_zone_boundary_cm-1": {"q = (0, 1/2, 1/2)": [22, 37, 46, 57, 60, 62, 67, 82, 93, 94, 102, 108, 116, 119, 123, 131, 141, 142, 146, 150, 161, 162, 175, 180, 188, 189, 192, 196, 206, 209, 217, 423, 426, 442, 448, 464, 472, 478, 479, 481, 484, 542, 550, 561, 565, 603, 606, 616, 636, 641, 656, 681, 728, 730, 731, 803, 806, 833, 839, 1089, 1090, 1136, 1136, 1426, 1432, 1533, 1534, 1607, 1614, 1635, 1637, 1638, 1645, 2113, 2116, 3375, 3382, 3426, 3440, 3461, 3462, 3533, 3549, 3551, 3552, 3562, 3563], "q = (0, 0, 1/2)": [29, 32, 42, 48, 50, 64, 74, 84, 88, 92, 108, 109, 111, 120, 126, 131, 138, 143, 144, 149, 155, 155, 177, 180, 188, 195, 201, 202, 205, 208, 213, 424, 425, 441, 444, 463, 470, 476, 477, 484, 484, 534, 538, 569, 571, 582, 610, 611, 629, 646, 649, 689, 707, 732, 732, 804, 805, 835, 838, 1089, 1089, 1136, 1137, 1431, 1438, 1531, 1535, 1608, 1616, 1634, 1637, 1638, 1655, 2110, 2120, 3375, 3388, 3428, 3432, 3453, 3464, 3537, 3538, 3551, 3551, 3568, 3569], "q = (0, 1/2, 0)": [31, 37, 45, 54, 56, 67, 76, 77, 87, 98, 106, 112, 114, 117, 124, 134, 136, 144, 145, 150, 160, 163, 175, 178, 187, 190, 196, 201, 202, 211, 212, 424, 425, 443, 448, 464, 471, 475, 478, 483, 487, 547, 550, 561, 565, 601, 608, 614, 633, 638, 660, 680, 725, 729, 731, 803, 805, 833, 838, 1089, 1089, 1136, 1136, 1427, 1428, 1533, 1534, 1608, 1611, 1637, 1637, 1638, 1647, 2115, 2117, 3375, 3384, 3429, 3438, 3459, 3463, 3536, 3540, 3551, 3552, 3565, 3567], "q = (1/2, 0, 0)": [35, 39, 59, 66, 67, 73, 84, 90, 95, 100, 107, 108, 118, 124, 127, 130, 136, 144, 156, 157, 166, 167, 175, 176, 187, 191, 197, 199, 208, 216, 221, 413, 414, 449, 452, 463, 468, 477, 481, 483, 485, 494, 497, 570, 586, 608, 612, 623, 628, 643, 650, 712, 724, 728, 734, 802, 806, 816, 840, 1092, 1092, 1132, 1134, 1422, 1428, 1533, 1538, 1606, 1612, 1626, 1645, 1647, 1648, 2116, 2141, 3375, 3385, 3429, 3439, 3440, 3448, 3529, 3531, 3554, 3554, 3579, 3583], "q = (1/2, 1/2, 1/2)": [38, 52, 52, 72, 78, 78, 79, 86, 97, 98, 106, 113, 121, 125, 127, 136, 145, 147, 155, 159, 162, 164, 169, 171, 189, 189, 199, 202, 205, 214, 218, 412, 413, 446, 454, 461, 473, 479, 480, 483, 486, 492, 508, 568, 590, 608, 615, 620, 626, 649, 655, 702, 728, 729, 737, 802, 805, 812, 842, 1091, 1092, 1132, 1133, 1421, 1426, 1534, 1536, 1607, 1611, 1633, 1634, 1644, 1650, 2125, 2126, 3375, 3381, 3429, 3437, 3445, 3447, 3531, 3532, 3554, 3555, 3579, 3581], "q = (1/2, 0, 1/2)": [41, 56, 57, 70, 73, 80, 82, 88, 94, 96, 107, 111, 113, 123, 123, 131, 136, 144, 157, 159, 164, 168, 170, 178, 185, 192, 195, 205, 206, 217, 218, 413, 414, 447, 453, 463, 469, 477, 478, 484, 486, 492, 501, 571, 586, 607, 611, 623, 625, 647, 647, 715, 724, 729, 736, 802, 805, 815, 840, 1092, 1092, 1132, 1134, 1421, 1429, 1534, 1538, 1607, 1612, 1626, 1639, 1647, 1650, 2116, 2135, 3375, 3383, 3429, 3437, 3440, 3447, 3529, 3532, 3554, 3556, 3579, 3583], "q = (1/2, 1/2, 0)": [42, 53, 68, 69, 75, 81, 82, 94, 94, 97, 99, 116, 117, 121, 130, 135, 136, 145, 156, 158, 163, 168, 171, 172, 186, 190, 192, 200, 206, 217, 218, 412, 414, 448, 455, 461, 473, 480, 481, 482, 486, 493, 508, 568, 590, 609, 615, 620, 627, 646, 653, 700, 729, 730, 740, 802, 805, 813, 842, 1092, 1093, 1132, 1133, 1420, 1426, 1536, 1536, 1606, 1611, 1632, 1634, 1646, 1648, 2125, 2127, 3375, 3381, 3429, 3437, 3446, 3447, 3530, 3532, 3555, 3555, 3579, 3581]}, "dispersion_cm-1": {"(ζ, 0, 0)": {"ζ = 0": [0, 0, 0, 47, 58, 72, 75, 80, 88, 100, 102, 105, 113, 120, 125, 128, 134, 145, 148, 152, 160, 165, 177, 180, 189, 189, 196, 200, 200, 216, 221, 424, 426, 442, 445, 463, 471, 477, 480, 481, 482, 534, 538, 567, 570, 580, 609, 626, 628, 643, 654, 690, 707, 731, 731, 805, 805, 835, 837, 1089, 1090, 1135, 1137, 1431, 1431, 1531, 1535, 1610, 1613, 1634, 1636, 1637, 1659, 2109, 2140, 3375, 3390, 3426, 3437, 3455, 3463, 3533, 3538, 3551, 3556, 3561, 3564], "ζ = 1/4*": [16, 21, 56, 60, 66, 69, 78, 89, 93, 99, 108, 109, 114, 115, 125, 126, 136, 141, 152, 158, 162, 167, 173, 180, 188, 190, 196, 200, 203, 215, 222, 418, 420, 444, 447, 463, 470, 479, 480, 482, 484, 510, 517, 571, 576, 598, 614, 619, 631, 642, 652, 703, 715, 730, 732, 803, 805, 824, 840, 1090, 1091, 1134, 1136, 1426, 1431, 1532, 1537, 1608, 1613, 1628, 1640, 1643, 1655, 2113, 2140, 3375, 3387, 3429, 3437, 3447, 3456, 3531, 3533, 3554, 3554, 3571, 3575], "ζ = 1/2": [35, 39, 59, 66, 67, 73, 84, 90, 95, 100, 107, 108, 118, 124, 127, 130, 136, 144, 156, 157, 166, 167, 175, 176, 187, 191, 197, 199, 208, 216, 221, 413, 414, 449, 452, 463, 468, 477, 481, 483, 485, 494, 497, 570, 586, 608, 612, 623, 628, 643, 650, 712, 724, 728, 734, 802, 806, 816, 840, 1092, 1092, 1132, 1134, 1422, 1428, 1533, 1538, 1606, 1612, 1626, 1645, 1647, 1648, 2116, 2141, 3375, 3385, 3429, 3439, 3440, 3448, 3529, 3531, 3554, 3554, 3579, 3583]}, "(0, ζ, 0)": {"ζ = 0": [0, 0, 0, 47, 58, 72, 75, 83, 88, 100, 102, 109, 113, 114, 125, 131, 134, 144, 145, 152, 160, 170, 177, 178, 189, 189, 195, 200, 200, 212, 216, 424, 426, 442, 445, 464, 471, 479, 480, 482, 482, 534, 550, 567, 576, 587, 609, 614, 628, 643, 661, 690, 707, 731, 731, 804, 805, 835, 837, 1089, 1090, 1135, 1137, 1429, 1431, 1531, 1535, 1610, 1613, 1634, 1636, 1637, 1652, 2109, 2123, 3375, 3387, 3426, 3433, 3463, 3464, 3533, 3541, 3551, 3552, 3564, 3569], "ζ = 1/4*": [20, 25, 40, 47, 58, 66, 74, 84, 85, 97, 108, 111, 113, 118, 121, 130, 141, 144, 144, 150, 159, 167, 171, 181, 188, 190, 194, 200, 202, 212, 214, 424, 426, 442, 446, 464, 471, 477, 479, 482, 486, 537, 553, 561, 573, 594, 610, 611, 632, 640, 661, 684, 717, 730, 732, 804, 805, 834, 838, 1089, 1090, 1135, 1136, 1428, 1429, 1532, 1535, 1609, 1612, 1635, 1637, 1637, 1650, 2111, 2121, 3375, 3385, 3427, 3436, 3462, 3463, 3534, 3541, 3551, 3552, 3564, 3569], "ζ = 1/2": [31, 37, 45, 54, 56, 67, 76, 77, 87, 98, 106, 112, 114, 117, 124, 134, 136, 144, 145, 150, 160, 163, 175, 178, 187, 190, 196, 201, 202, 211, 212, 424, 425, 443, 448, 464, 471, 475, 478, 483, 487, 547, 550, 561, 565, 601, 608, 614, 633, 638, 660, 680, 725, 729, 731, 803, 805, 833, 838, 1089, 1089, 1136, 1136, 1427, 1428, 1533, 1534, 1608, 1611, 1637, 1637, 1638, 1647, 2115, 2117, 3375, 3384, 3429, 3438, 3459, 3463, 3536, 3540, 3551, 3552, 3565, 3567]}, "(0, 0, ζ)": {"ζ = 0": [0, 0, 0, 47, 59, 72, 75, 83, 88, 101, 102, 105, 113, 115, 125, 130, 134, 144, 145, 152, 160, 160, 177, 179, 189, 191, 194, 200, 209, 214, 216, 424, 426, 442, 445, 463, 471, 476, 480, 481, 482, 534, 540, 567, 571, 584, 609, 613, 628, 643, 650, 690, 707, 731, 732, 804, 805, 835, 837, 1089, 1090, 1135, 1137, 1431, 1438, 1531, 1535, 1611, 1613, 1634, 1636, 1637, 1656, 2109, 2120, 3375, 3389, 3426, 3433, 3454, 3463, 3533, 3546, 3551, 3551, 3564, 3570], "ζ = 1/4*": [19, 19, 39, 46, 57, 64, 74, 83, 85, 98, 104, 107, 112, 120, 127, 130, 137, 141, 146, 150, 154, 160, 178, 180, 187, 192, 197, 201, 207, 212, 214, 424, 426, 441, 444, 463, 471, 476, 478, 483, 484, 534, 539, 568, 571, 583, 609, 613, 629, 644, 650, 689, 707, 731, 732, 804, 805, 835, 838, 1089, 1089, 1135, 1137, 1431, 1438, 1531, 1535, 1609, 1614, 1634, 1637, 1638, 1655, 2109, 2120, 3375, 3388, 3427, 3432, 3453, 3463, 3534, 3543, 3551, 3551, 3566, 3570], "ζ = 1/2": [29, 32, 42, 48, 50, 64, 74, 84, 88, 92, 108, 109, 111, 120, 126, 131, 138, 143, 144, 149, 155, 155, 177, 180, 188, 195, 201, 202, 205, 208, 213, 424, 425, 441, 444, 463, 470, 476, 477, 484, 484, 534, 538, 569, 571, 582, 610, 611, 629, 646, 649, 689, 707, 732, 732, 804, 805, 835, 838, 1089, 1089, 1136, 1137, 1431, 1438, 1531, 1535, 1608, 1616, 1634, 1637, 1638, 1655, 2110, 2120, 3375, 3388, 3428, 3432, 3453, 3464, 3537, 3538, 3551, 3551, 3568, 3569]}}, "density_of_states": {"bin_width_cm-1": 200, "percent_of_modes": [31, 4, 17, 11, 5, 5, 0, 5, 7, 0, 2, 0, 0, 0, 0, 0, 2, 11]}, "mean_frequency_cm-1": 1000, "mean_frequency_by_element_cm-1": {"Cd": 95, "C": 828, "O": 327, "N": 616, "H": 1688, "S": 245}, "debye_temperature_of_the_mean_frequency_K": 1918, "widest_gap_cm-1": 1232, "branch_groups": [{"branches": 31, "range_cm-1": [0, 222], "kinetic_energy_percent": {"N": 30, "S": 30, "O": 18}}, {"branches": 2, "range_cm-1": [412, 426], "kinetic_energy_percent": {"N": 40, "S": 26, "H": 21, "C": 13}}, {"branches": 18, "range_cm-1": [441, 669], "kinetic_energy_percent": {"H": 56, "C": 24, "N": 13}}, {"branches": 4, "range_cm-1": [680, 740], "kinetic_energy_percent": {"H": 55, "N": 17, "C": 15, "S": 13}}, {"branches": 4, "range_cm-1": [801, 843], "kinetic_energy_percent": {"H": 47, "S": 20, "N": 20, "C": 12}}, {"branches": 2, "range_cm-1": [1089, 1093], "kinetic_energy_percent": {"H": 79, "N": 20}}, {"branches": 2, "range_cm-1": [1132, 1137], "kinetic_energy_percent": {"H": 48, "N": 47}}, {"branches": 2, "range_cm-1": [1420, 1446], "kinetic_energy_percent": {"C": 52, "H": 31, "N": 17}}, {"branches": 2, "range_cm-1": [1531, 1538], "kinetic_energy_percent": {"H": 56, "C": 39}}, {"branches": 2, "range_cm-1": [1606, 1616], "kinetic_energy_percent": {"H": 91}}, {"branches": 4, "range_cm-1": [1625, 1666], "kinetic_energy_percent": {"H": 64, "N": 22, "C": 14}}, {"branches": 2, "range_cm-1": [2109, 2142], "kinetic_energy_percent": {"C": 61, "N": 39}}, {"branches": 2, "range_cm-1": [3374, 3399], "kinetic_energy_percent": {"H": 95}}, {"branches": 4, "range_cm-1": [3426, 3464], "kinetic_energy_percent": {"H": 95}}, {"branches": 6, "range_cm-1": [3529, 3583], "kinetic_energy_percent": {"H": 91}}], "zero_point_energy_meV_per_atom": 185.9, "vibrational_free_energy_meV_per_atom": {"50 K": 186, "100 K": 184, "200 K": 175, "298 K": 160, "600 K": 92, "1000 K": -41}, "vibrational_entropy_J_per_K_mol_atoms": {"50 K": 2.1, "100 K": 5.6, "200 K": 11.6, "298 K": 16.3, "600 K": 26.9, "1000 K": 36.5}, "isochoric_heat_capacity_J_per_K_mol_atoms": {"50 K": 3.5, "100 K": 6.8, "200 K": 10.5, "298 K": 13.1, "600 K": 17.4, "1000 K": 20.1}, "isochoric_specific_heat_at_298_K_J_per_g_K": 0.909, "mean_on_site_force_constant_N_per_m": {"Cd": 86, "C": 775, "O": 533, "N": 787, "H": 265, "S": 216}, "rms_displacement_along_one_axis_at_298_K_Å": null, "rms_displacement_along_one_axis_at_0_K_Å": null, "rms_displacement_by_axis_at_298_K_Å": null}, "structure": {"cell": {"a": 5.76, "b": 7.15, "c": 8.66, "alpha": 75.14, "beta": 77.95, "gamma": 89.74}, "sites": [["Cd", "1a", 0, 0, 0], ["C", "2i", 0.0767, 0.2039, 0.5646], ["C", "2i", 0.4949, 0.2272, 0.0258], ["O", "2i", 0.3088, 0.5721, 0.6831], ["N", "2i", 0.1527, 0.8458, 0.4002], ["N", "2i", 0.1701, 0.3281, 0.4224], ["N", "2i", 0.3062, 0.1471, 0.0765], ["H", "2i", 0.0651, 0.3797, 0.3423], ["H", "2i", 0.2255, 0.9452, 0.2947], ["H", "2i", 0.2567, 0.7861, 0.4793], ["H", "2i", 0.2858, 0.593, 0.7922], ["H", "2i", 0.3061, 0.4312, 0.6999], ["H", "2i", 0.3475, 0.3639, 0.39], ["S", "2i", 0.2424, 0.6621, 0.0414], ["S", "2i", 0.2591, 0.1133, 0.6981]], "relaxed_in": "r²SCAN+rVV10", "starting_structure": "a measured one from the Crystallography Open Database"}, "ground_state": {"method": "r²SCAN+rVV10", "program": "dft", "energy_above_hull_meV_per_atom": 88, "magnetic_order": "none"}, "notes_on_the_results": {"notes": ["No mode is imaginary at the wavevectors that were calculated. Between them the interpolation dips to 8i cm⁻¹ in a few modes, which is probably its own error. Calculated directly at q = (1/8, 0, 0), where it gave 8i, the lowest mode is 10 cm⁻¹.", "The zone's boundary is listed only where a wave doubles the cell. The softest mode there has 30% of its kinetic energy on S, 29% on Cd, 19% on N and 11% on C, and moves the atoms mostly along a.", "The displacements are unsettled and may be far off, and the sums at 50 to 200 K are less sure than the rest, since they rest on the longest waves, which the interpolation makes too soft.", "A mode at Γ or on the zone's boundary is too soft, beside the calculation's noise, to be sure of its frequency or that it's real.", "The dispersion's lines are in the reciprocal axes of the conventional cell, and run from Γ up to the wave that doubles the primitive cell. A point with * is interpolated, which is least sure for the lowest branches, and can make a real mode imaginary. At ζ = 0 the longitudinal modes have their shift for that direction. Here the interpolation may well make the lowest modes too soft.", "The remaining notes are on the crystal's structure and ground state.", "Its volume ends 5% smaller than in the measured structure from which it began. The calculation leaves out thermal and zero-point expansion."]}, "run_times": {"this_property": ["r²SCAN+rVV10 single point, 451 runs: from 5 s (29 atoms, 48 k-points) to 4.8 min (232 atoms, 12 k-points) on 16 vCPUs, summing to 3.5 h.", "r²SCAN DFPT permittivity and Born charges with their ground state (29 atoms, 36 k-points, further k-points of its own for the field's response): 16 s on 16 vCPUs (AMD EPYC).", "phonopy, phonon spectrum and thermal properties from given force constants (29 atoms): 47 s on 4 vCPUs (Intel Xeon).", "phonopy, phonon density of states from given force constants (29 atoms): 13 s on 4 vCPUs (Intel Xeon).", "phonopy, phonon dispersion from given force constants (29 atoms): 2 s on 4 vCPUs (Intel Xeon).", "Together these used 57 vCPU-hours."]}}